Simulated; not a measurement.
{"formula": "Sr2AuGa3Ge4", "space_group": "P-4m2", "property": "Bader charges", "method": {"name": "r²SCAN, with Bader's analysis of the density", "program": "our DFT code", "known_error": "In our tests on over 100 crystals, our DFT code's and VASP's mean charges of an element differed by 0.01 e in the median, and by about 0.3 e at most, in perchlorates, where our DFT code's match a calculation with all the electrons."}, "notes": ["Sites are numbered by element in the order of the structure's list, and are given only where an element's atoms differ by 0.05 e or more.", "A Bader charge is not an oxidation state: in a salt it's usually smaller, and in an alloy it also counts how the atoms share the space.", "Our own script averages the atoms' charges, and gives any maximum of the density on a bond between two like atoms of a non-metal or metalloid to those atoms.", "Electrons between the atoms, as in an electride, count as an atom's unless the density has a maximum there.", "The values leave out spin–orbit coupling."], "structure": {"cell": {"a": 4.625, "c": 10.105}, "sites": [["Sr", "2g", 0, 0.5, 0.2454], ["Au", "1a", 0, 0, 0], ["Ga", "1b", 0.5, 0.5, 0], ["Ga", "2g", 0, 0.5, 0.6223], ["Ge", "1c", 0.5, 0.5, 0.5], ["Ge", "1d", 0, 0, 0.5], ["Ge", "2g", 0, 0.5, 0.8704]], "relaxed_in": "r²SCAN", "starting_structure": "a calculated one from the Alexandria database"}, "values": {"mean_charges_e": {"Sr": 1.43, "Au": -0.86, "Ga": 0.02, "Ge": -0.51}, "charges_of_unlike_sites_e": {"Ga1": 0.06, "Ga2": 0.0, "Ge1": -0.57, "Ge2": -0.57, "Ge3": -0.45}, "mean_basin_volumes_Å3": {"Sr": 19.4, "Au": 25.7, "Ga": 19.2, "Ge": 23.5}}, "ground_state": {"method": "r²SCAN", "program": "our DFT code", "energy_above_hull_meV_per_atom": 87, "magnetic_order": "none"}, "run_times": {"this_property": ["Our DFT code, r²SCAN single point with Bader charges (10 atoms, 432 k-points): 67 s on 4 vCPUs (Intel Xeon)."]}}